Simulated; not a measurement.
{"kind": "a ferroelectric domain wall in a random alloy", "material": "Al₀.₉₁₇Yb₀.₀₈₃N", "phase": "wurtzite (P6₃mc), whose non-polar parent has flat hexagonal layers. That phase is assumed, and needn't be the stable one, nor switch in practice", "condition": "on its own relaxed lattice", "wall": "180° wall on (10-10), the zigzag inversion boundary IDB*", "method": "Plane-wave PAW DFT at 0 K, with no applied field and no zero-point energy, in the DFT code, whose builds are named with the runs below. The main method is r²SCAN+rVV10, on whose forces the structures were relaxed. The periodic cell has 216 sites and two walls, and is 25 Å long. It holds one random arrangement (number 1), with the guests spread evenly over the planes, and its lattice is the single domain's, relaxed in the host's shape. The wall's energy is the mean of four walls, from two cells in which the domains have changed places, so that the alloy's local preference for either domain cancels. One wall was then put at four places, 2.7 Å apart, which climbing elastic bands join, with the wall held flat, so that all the rows of atoms in one plane reverse together. A wall that moves row by row meets lower barriers. The learned potential PET-MAD proposed starts and steps. It relaxed 6 shaken copies of each single domain, 11 of each place of the wall and several starting paths for each band, and DFT tried the lowest. A copy of a single domain in which a row had reversed wasn't counted, though in a rich alloy one can be lower. The values in r²SCAN, PBEsol, LDA and HSE06 are single points on the main method's structures, stretched as each one's lattice of the pure host is, which tend to agree better than separate relaxations would. In a rich alloy the pure host's stretch leaves the other methods under stress. The DFT code's energies are on a shifted 2×2×1 k-mesh, at a cutoff of 540 eV (510 in HSE06). Its search for lower electronic states was on for each of those points, which were closed shells, without spin. Yb's 4f shell is held in the core, as in a 3+ ion.", "numerical_checks": "One arrangement in a small cell is only a sample. Along one series of AlScN the wall's energy strayed from a smooth trend by up to about 20%. Barriers hold only for the cell that is named, since in AlN eight lone defects' effects on one changed by 100% of their mean size, on average, in a cell of twice the area.", "series": ["The 180° wall on (10-10), the zigzag inversion boundary IDB*, in AlN alloyed with Yb, in arrangement 1, changing the share of its Al that is replaced", "The 180° wall on (10-10), the zigzag inversion boundary IDB*, in AlN with about 8% of its Al replaced, in arrangement 1, changing the guests"], "lab_check": "No measured barrier or binding energy was found, nor any directly measured wall energy, so those are unchecked. The main method met five of six marks on walls' structure and gap, which were set beforehand. At GaN's (10-10) wall one domain's Ga layers lie 7.5 pm along c from the other's N layers, against a measured 8 ± 1 (7% less), and the wall expands by 4.7 pm, against 0 ± 4, which is the miss (1.7% of the planes' spacing; Labat et al., doi:10.1021/acsnano.5b03857). That plane is lower than (11-20), as is seen. The gap there is unchanged within 0.4%, where luminescence suggests a fall of 0.55% (arXiv:1607.04036). That met its mark only barely, so small changes of a gap shouldn't be trusted. In GaN with 31% Sc, the steps between facing columns are 2% larger for the metals, and 15% smaller for N, than those imaged in a film that its authors modelled at that share (arXiv:2312.08645).", "wall_energy_mJ_per_m2": {"r²SCAN+rVV10": 201, "r²SCAN": 191, "PBEsol": 196, "LDA": 207, "HSE06": 189}, "mean_barrier_of_the_three_steps_in_both_directions_mJ_per_m2": {"r²SCAN+rVV10": 527, "r²SCAN": 527, "PBEsol": 480, "LDA": 503, "HSE06": 524}, "agreement": "The methods agree on the sign of the wall's energy, and span 9% of the largest value. The methods agree on the sign of the mean barrier to one step of the wall, and span 9% of the largest value.", "frame": "The wall lies in the xy plane, with the domain A above it and B below, and a step moves it upwards, so that B grows. From the non-polar parent, A's cations are shifted against its anions towards +x, and B's towards −x, and at a 90° wall both towards +z as well. A row is a line of atoms along x.", "steps": [{"band": 1, "cations_in_the_rows_that_reverse": {"Al": 11, "Yb": 1}, "barrier_upwards_and_downwards_eV": {"r²SCAN+rVV10": [2.873, 3.409], "r²SCAN": [2.89, 3.416], "PBEsol": [2.631, 3.127], "LDA": [2.719, 3.226], "HSE06": [2.853, 3.41]}}, {"band": 2, "cations_in_the_rows_that_reverse": {"Al": 11, "Yb": 1}, "barrier_upwards_and_downwards_eV": {"r²SCAN+rVV10": [3.016, 3.103], "r²SCAN": [3.019, 3.106], "PBEsol": [2.761, 2.834], "LDA": [2.85, 2.926], "HSE06": [2.99, 3.076]}}, {"band": 3, "cations_in_the_rows_that_reverse": {"Al": 11, "Yb": 1}, "barrier_upwards_and_downwards_eV": {"r²SCAN+rVV10": [3.317, 3.049], "r²SCAN": [3.32, 3.054], "PBEsol": [3.036, 2.79], "LDA": [3.134, 2.884], "HSE06": [3.303, 3.026]}}], "in_r²SCAN+rVV10": {"lattice_Å": {"a": 3.157, "c": 5.022}, "shift_between_the_domains_as_a_share_of_the_pure_host's": 0.995, "wall's_area_in_the_cell_Å2": 95.1, "pure_host's_wall_energy_mJ_per_m2": 257, "bonds_and_charges": {"about": "An ion's neighbours are the counter-ions within 1.27 times the mean of its three shortest bonds.", "in_a_single_domain": {"Al": {"ions_by_number_of_neighbours": {"4": 99}, "shortest_mean_longest_bond_Å": [1.841, 1.899, 1.996], "least_and_most_Bader_charge": [2.49, 2.5]}, "N": {"least_and_most_Bader_charge": [-2.5, -2.17]}, "Yb": {"ions_by_number_of_neighbours": {"4": 9}, "shortest_mean_longest_bond_Å": [2.112, 2.148, 2.186], "least_and_most_Bader_charge": [1.9, 1.93]}}, "within_2.9_Å_of_the_walls": {"Al": {"ions_by_number_of_neighbours": {"4": 44}, "shortest_mean_longest_bond_Å": [1.833, 1.894, 2.038], "least_and_most_Bader_charge": [2.49, 2.5]}, "N": {"least_and_most_Bader_charge": [-2.51, -2.34]}, "Yb": {"ions_by_number_of_neighbours": {"4": 3, "5": 1}, "shortest_mean_longest_bond_Å": [2.11, 2.187, 2.668], "least_and_most_Bader_charge": [1.92, 1.94]}}}}, "gap_on_the_k-mesh,_which_misses_Γ,_in_a_single_domain_and_with_the_walls_eV": {"r²SCAN+rVV10": [5.02, 4.8], "HSE06": [5.81, 5.6]}, "structure_in_r²SCAN+rVV10": {"about": "The atoms within 2.9 Å of the plane where the domains were joined, in Å.", "cell": [[10.043, 0.0, 0.0], [0.0, 9.471, 0.0], [0.074, 1.577, 24.655]], "atoms": ["Al -0.331 6.221 -1.882", "N 2.719 6.302 -1.868", "Al -0.339 0.082 -1.875", "N 2.703 -0.020 -1.748", "Al -0.377 3.175 -1.826", "N 2.766 3.200 -1.814", "Al 4.644 6.290 -1.764", "N 7.862 6.081 -1.966", "Al 4.643 0.024 -1.724", "N 7.859 0.221 -1.953", "Al 4.658 3.166 -1.809", "N 7.771 3.168 -1.873", "Al 2.078 7.833 -0.985", "N 0.055 7.887 -0.984", "Al 2.135 1.644 -0.981", "N 0.222 1.610 -0.976", "Al 2.178 4.738 -0.926", "N 0.262 4.718 -0.935", "Yb 7.432 7.884 -0.923", "N 5.182 7.884 -0.870", "Al 7.184 1.640 -1.000", "N 5.247 1.612 -0.907", "Al 7.155 4.683 -0.997", "N 5.224 4.721 -0.912", "Al 0.242 7.834 0.953", "N 2.113 7.661 0.844", "Al 0.292 1.645 0.922", "N 2.185 1.793 0.860", "Al 0.344 4.730 0.966", "N 2.266 4.730 0.966", "Al 5.402 7.882 1.028", "N 7.320 7.885 1.242", "Al 5.426 1.612 0.963", "N 7.358 1.608 0.893", "Al 5.357 4.734 0.962", "N 7.286 4.723 0.888", "Yb 2.766 9.460 1.787", "N -0.182 9.489 1.851", "Al 2.868 3.202 1.828", "N -0.277 3.181 1.845", "Al 2.844 6.264 1.811", "N -0.282 6.273 1.874", "Al 7.900 9.557 1.871", "N 4.920 9.504 1.824", "Al 7.879 3.182 1.804", "N 4.780 3.160 1.843", "Al 7.867 6.210 1.864", "N 4.735 6.306 1.825"]}, "run_times": ["r²SCAN+rVV10 relaxation of the unit cell, with starts or steps proposed by the learned potential PET-MAD, and its Berry phases (4 atoms): 26 s on 8 vCPUs (AMD EPYC).", "r²SCAN+rVV10 relaxations and elastic bands of a clean wall in the DFT code, with starts or steps proposed by the learned potential PET-MAD (36 atoms): 259 s on 8 vCPUs (AMD EPYC).", "r²SCAN+rVV10 single points, with a search for lower electronic states (36 atoms): 39 s on 8 vCPUs (AMD EPYC).", "r²SCAN+rVV10 relaxations of the alloy's two single domains, in the DFT code, with starts or steps proposed by the learned potential PET-MAD (216 atoms): 284 s on 16 vCPUs (AMD EPYC).", "r²SCAN+rVV10 relaxations of the alloy with the wall at one place, in the DFT code, with starts or steps proposed by the learned potential PET-MAD, 5 runs (216 atoms): 164 to 221 s each on 16 vCPUs (AMD EPYC, Intel Xeon).", "r²SCAN+rVV10 elastic bands of one step of the wall, in the DFT code, with starts or steps proposed by the learned potential PET-MAD, 3 runs (216 atoms): 1,102 to 2,251 s each on 16 vCPUs (AMD EPYC).", "r²SCAN+rVV10 single points, with a search for lower electronic states (216 atoms): 817 s on 16 vCPUs (AMD EPYC).", "r²SCAN relaxation of the unit cell, with starts or steps proposed by the learned potential PET-MAD, and its Berry phases (4 atoms): 22 s on 8 vCPUs (AMD EPYC).", "r²SCAN single points, with a search for lower electronic states (216 atoms): 983 s on 16 vCPUs (AMD EPYC).", "PBEsol relaxation of the unit cell, with starts or steps proposed by the learned potential PET-MAD, and its Berry phases (4 atoms): 20 s on 8 vCPUs (AMD EPYC).", "PBEsol single points, with a search for lower electronic states (216 atoms): 724 s on 16 vCPUs (AMD EPYC).", "LDA relaxation of the unit cell, with starts or steps proposed by the learned potential PET-MAD, and its Berry phases (4 atoms): 17 s on 8 vCPUs (AMD EPYC).", "LDA single points, with a search for lower electronic states (216 atoms): 599 s on 16 vCPUs (AMD EPYC).", "HSE06 relaxation of the unit cell, with starts or steps proposed by the learned potential PET-MAD (4 atoms): 19 s on 8 vCPUs (AMD EPYC).", "HSE06 single points, with a search for lower electronic states (216 atoms): 115 s on one H200."]}